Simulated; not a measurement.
{"formula": "Ag2GeTe2S", "space_group": "Cmc2_1", "property": "phonon spectrum", "method": {"name": "harmonic phonons by finite displacements in r²SCAN+rVV10", "program": "Our DFT code for the forces and phonopy 4.13 for the interpolation, with our own scripts for the force constants and sums", "known_error": "In our tests of r²SCAN, 11 of 136 crystals with a measured structure had an imaginary mode, and in 7 crystals whose lowest mode was at 20i to 73i cm⁻¹, VASP's lay within 9 cm⁻¹ of it."}, "notes": ["The force constants are from frozen waves at 6 distinct wavevectors, on a superlattice that is at least 13 Å across. The softest waves were calculated again with more k-points.", "The band gap in r²SCAN+rVV10 is too small for Born charges, so the LO–TO splitting is left out near Γ, and the top of each band of modes may be too low. So may the highest frequency, and any gap between the bands may be too wide or not be real.", "The zone's boundary is listed only where a wave doubles the cell.", "The dispersion's lines are in the reciprocal axes of the conventional cell, and run from Γ up to the wave that doubles the primitive cell. A point with * is interpolated, which is least sure for the lowest branches, and can make a real mode imaginary. Without the LO–TO splitting, its longitudinal modes may be too low at ζ = 0, and any interpolated point is less sure.", "A negative frequency is an imaginary one.", "Wavevectors q are in the reciprocal axes of the conventional cell.", "The values leave out spin–orbit coupling.", "The remaining notes are on the crystal's structure and ground state.", "r²SCAN+rVV10 puts Cu's and Ag's filled d levels too high, so such a compound's gap is typically 0.6 to 1.1 eV too narrow, and can close."], "caution": "Some of these results are doubtful; see the notes after them.", "structure": {"cell": {"a": 13.102, "b": 7.352, "c": 6.824}, "sites": [["Ag", "8b", 0.1386, 0.1679, 0], ["Ge", "4a", 0, 0.355, 0.4977], ["Te", "8b", 0.1633, 0.1932, 0.3988], ["S", "4a", 0, 0.3616, 0.8517]], "relaxed_in": "r²SCAN+rVV10", "starting_structure": "a calculated one from the Alexandria database"}, "values": {"has_imaginary_modes": null, "highest_frequency_cm-1": 330, "optical_frequencies_at_gamma_cm-1": [21, 26, 32, 36, 37, 40, 57, 57, 58, 75, 84, 88, 102, 118, 119, 122, 127, 128, 132, 135, 137, 140, 162, 188, 200, 209, 209, 244, 248, 250, 252, 298, 321], "frequencies_at_zone_boundary_cm-1": {"q = (1/2, 1/2, 0)": [-7, 22, 24, 26, 28, 32, 36, 42, 48, 52, 67, 73, 81, 83, 86, 89, 106, 124, 124, 128, 131, 131, 134, 138, 139, 160, 187, 199, 210, 212, 245, 250, 251, 258, 302, 330], "q = (1/2, 1/2, 1/2)": [18, 18, 28, 28, 30, 30, 43, 43, 47, 47, 63, 63, 85, 85, 95, 95, 116, 116, 127, 127, 132, 132, 134, 134, 143, 143, 196, 196, 210, 210, 255, 255, 257, 257, 315, 315], "q = (0, 0, 1/2)": [19, 19, 23, 23, 28, 28, 36, 36, 53, 53, 57, 57, 81, 81, 96, 96, 123, 123, 127, 127, 131, 131, 132, 132, 146, 146, 198, 198, 209, 209, 251, 251, 257, 257, 315, 315], "q = (1, 0, 1/2)": [22, 22, 25, 25, 39, 39, 39, 39, 55, 55, 60, 60, 82, 82, 95, 95, 122, 122, 127, 127, 131, 131, 132, 132, 143, 143, 197, 197, 208, 208, 256, 256, 256, 256, 313, 313], "q = (1, 0, 0)": [23, 23, 27, 28, 30, 33, 39, 46, 53, 58, 62, 62, 75, 79, 89, 102, 116, 117, 120, 129, 133, 134, 134, 136, 137, 158, 189, 200, 207, 210, 243, 250, 252, 260, 298, 324]}, "dispersion_cm-1": {"(ζ, 0, 0)": {"ζ = 0": [0, 0, 0, 21, 26, 32, 36, 37, 40, 57, 57, 58, 75, 84, 88, 102, 118, 119, 122, 127, 128, 132, 135, 137, 140, 161, 188, 200, 209, 209, 244, 248, 250, 252, 299, 321], "ζ = 1/12*": [-2, 3, 8, 21, 26, 32, 36, 37, 40, 57, 57, 58, 75, 84, 88, 102, 118, 119, 122, 127, 128, 132, 135, 137, 140, 161, 188, 200, 209, 210, 244, 248, 250, 252, 299, 321], "ζ = 1/2*": [17, 18, 24, 27, 31, 32, 35, 42, 44, 56, 57, 58, 77, 82, 88, 102, 115, 119, 123, 128, 130, 133, 134, 136, 139, 160, 188, 198, 211, 211, 243, 250, 252, 254, 299, 323], "ζ = 1": [23, 23, 27, 28, 30, 33, 39, 46, 53, 58, 62, 62, 75, 79, 89, 102, 116, 117, 120, 129, 133, 134, 134, 136, 137, 158, 189, 200, 207, 210, 243, 250, 252, 260, 298, 324]}, "(0, ζ, 0)": {"ζ = 0": [0, 0, 0, 21, 26, 32, 36, 37, 40, 57, 57, 58, 75, 84, 88, 102, 118, 119, 122, 127, 128, 132, 135, 137, 140, 161, 188, 200, 209, 209, 244, 248, 250, 252, 299, 321], "ζ = 1/2*": [9, 18, 23, 25, 30, 31, 35, 42, 49, 53, 66, 73, 80, 84, 87, 90, 106, 124, 125, 127, 131, 132, 133, 137, 140, 160, 188, 200, 209, 211, 246, 249, 251, 258, 302, 330], "ζ = 1": [23, 23, 27, 28, 30, 33, 39, 46, 53, 58, 62, 62, 75, 79, 89, 102, 116, 117, 120, 129, 133, 134, 134, 136, 137, 158, 189, 200, 207, 210, 243, 250, 252, 260, 298, 324]}, "(0, 0, ζ)": {"ζ = 0": [0, 0, 0, 21, 26, 32, 36, 37, 40, 57, 57, 58, 75, 84, 88, 102, 118, 119, 122, 127, 128, 132, 135, 137, 140, 161, 188, 200, 209, 209, 244, 248, 250, 252, 299, 321], "ζ = 1/4*": [14, 17, 20, 25, 27, 34, 34, 36, 46, 54, 56, 57, 78, 84, 84, 102, 121, 121, 123, 128, 131, 131, 135, 138, 139, 152, 194, 200, 209, 209, 249, 250, 250, 255, 304, 320], "ζ = 1/2": [19, 19, 23, 23, 28, 28, 36, 36, 53, 53, 57, 57, 81, 81, 96, 96, 123, 123, 127, 127, 131, 131, 132, 132, 146, 146, 198, 198, 209, 209, 251, 251, 257, 257, 315, 315]}}, "density_of_states": {"bin_width_cm-1": 20, "percent_of_modes": [3, 16, 11, 4, 10, 3, 21, 4, 0, 5, 6, 0, 11, 0, 0, 3, 2], "percent_imaginary": "<0.1"}, "mean_frequency_cm-1": null, "zero_point_energy_meV_per_atom": null, "vibrational_entropy_J_per_K_mol_atoms": null, "isochoric_heat_capacity_J_per_K_mol_atoms": null}, "ground_state": {"method": "r²SCAN+rVV10", "program": "our DFT code", "energy_above_hull_meV_per_atom": 59, "magnetic_order": "none"}, "notes_on_the_results": {"notes": ["With so small a gap the electrons are smeared by 0.15 eV, as a metal's are, which can put some of them across it.", "It isn't settled whether any mode is imaginary. The lowest calculated mode is 7i cm⁻¹ at q = (1/2, 1/2, 0). That mode's stiffness is within the calculation's noise of zero. It has 59% of its kinetic energy on Ag and 34% on Te. Ag moves furthest.", "The sums over the modes don't count as values, since they need every mode to be real, which is in doubt. With every imaginary mode taken as a real one of the same size, the sums over the zone give a mean frequency of 127 cm⁻¹, a zero-point energy of 23.6 meV per atom, and at 298 K an entropy of 44.9 and a heat capacity of 23.9 J/(K·mol of atoms). The lowest gap in the spectrum runs from 162 to 187 cm⁻¹."]}, "run_times": {"this_property": ["Our DFT code, r²SCAN+rVV10 single point, 106 runs: from 11 s (12 atoms, 256 k-points) to 4.7 min (24 atoms, 360 k-points) on 16 vCPUs, summing to 3.0 h.", "phonopy, phonon spectrum and thermal properties from given force constants (12 atoms): 2 s on 4 vCPUs (AMD EPYC).", "phonopy, phonon density of states from given force constants (12 atoms): 3 s on 4 vCPUs (AMD EPYC).", "phonopy, phonon dispersion from given force constants (12 atoms): 2 s on 4 vCPUs (AMD EPYC).", "Together these used 49 vCPU-hours."]}}